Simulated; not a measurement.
{"formula": "Zn2MoO4(SeO3)", "space_group": "P2_1", "property": "an insulator's quasiparticle gap, with spin–orbit coupling", "method": {"name": "G₀W₀ with spin–orbit coupling, starting from the crystal as relaxed in r²SCAN", "program": "dft", "run_in": "G₀W₀ with spin–orbit coupling", "as_run": ["G₀W₀ from r²SCAN, by the DFT code, on the structure that r²SCAN relaxed in the DFT code, with the screening's full dependence on frequency and without phonons. Each band edge is then moved as spin–orbit coupling moves it in r²SCAN."], "by_quantity": ["band gap, least direct gap: G₀W₀ from r²SCAN, plus r²SCAN's shift by spin–orbit coupling"], "in_general": "One step of many-body perturbation theory corrects the band edges, usually r²SCAN's. With elements beyond Ni, each then moves as spin–orbit coupling moves it in r²SCAN. Excitons and phonons are left out. On 23 heavy-atom crystals it missed measured gaps by 0.2 eV on average and 0.9 at worst, mostly too wide. Beyond those, CsF's was 0.8 too narrow. Copper's filled d levels make gaps about 1 eV too narrow, probably partly because our basis is incomplete. The DFT code calculates the quasiparticle levels, and r²SCAN's with and without the coupling. Our own scripts extrapolate the first in plane waves and k-points, interpolate them onto the crystal's denser bands, and add the coupling's effect.", "caveats": ["No parameter was fitted to measurement, but r²SCAN is G₀W₀'s usual start here because it came nearest to measured gaps in tests, which may have included this crystal."]}, "notes": ["G₀W₀ from r²SCAN, by the DFT code, on the structure that r²SCAN relaxed in the DFT code, with the screening's full dependence on frequency and without phonons. Each band edge is then moved as spin–orbit coupling moves it in r²SCAN."], "structure": {"cell": {"a": 5.146, "b": 8.321, "c": 7.228, "beta": 98.66}, "sites": [["Zn", "2a", 0.0345, 0, 0.2726], ["Zn", "2a", 0.4394, 0.1767, 0.9853], ["Mo", "2a", 0.4272, 0.665, 0.4836], ["Se", "2a", 0.0391, 0.8783, 0.8854], ["O", "2a", 0.1664, 0.3426, 0.9512], ["O", "2a", 0.2043, 0.6993, 0.8799], ["O", "2a", 0.2206, 0.514, 0.5517], ["O", "2a", 0.2522, 0.846, 0.4498], ["O", "2a", 0.2594, 0.9773, 0.0489], ["O", "2a", 0.2946, 0.1869, 0.338], ["O", "2a", 0.478, 0.109, 0.7327]], "relaxed_in": "r²SCAN", "starting_structure": "a measured one from the Crystallography Open Database"}, "values": {"band_gap_by_G₀W₀_plus_r²SCAN's_shift_by_spin–orbit_coupling_in_eV": 6.25, "least_direct_gap_by_G₀W₀_plus_r²SCAN's_shift_by_spin–orbit_coupling_in_eV": 6.25, "excess_of_the_least_direct_gap_over_the_band_gap_by_G₀W₀_plus_r²SCAN's_shift_by_spin–orbit_coupling_in_eV": 0}, "notes_on_the_results": {"notes": ["Band gap in G₀W₀, with spin–orbit coupling: 6.25 eV, direct, at Γ. Other k-points, in another valley or along a flat band, lie so near an edge in energy that whether the gap is direct is too close to tell. Taken at face value, the valence band is 0.02 eV lower at the zone-boundary point k = (0, 0, 0.5) than at Γ. Here k is in the reciprocal axes of the conventional cell. Without the coupling the band gap is 6.25 eV. The steps and the error that follow are of that gap.", "In r²SCAN, G₀W₀'s two edge states lie 4.16 eV apart. With bare exact exchange in place of r²SCAN's exchange and correlation they would lie 15.0 eV apart, so screening takes back 8.7 eV. The quasiparticles' weights Z are 0.76 at the top and 0.79 at the bottom.", "Convergence: 20 k-points, with the screening and the empty bands cut off at 100 eV, give an unconverged 6.25 eV. Extrapolating the mesh, from 12 and 20 points, changes that by 0.00 eV. Extrapolating the basis, by runs with harder PAW files and cutoffs of up to 260 eV on a coarser mesh, and by a remainder that is fitted to higher cutoffs in small cells, changes it by 0.00 eV. The numerical error is about ±0.07 eV, mostly from the basis."], "on_the_method": {"caveats": ["The numerical error is about ±0.07 eV, mostly from the basis."], "uncertainty_of_the_calculation": {"band gap": "0.07 eV"}}}, "run_times": {"this_calculation": ["G₀W₀@r²SCAN quasiparticle energies with their ground state, 3 runs (22 atoms): from 35 s (12 k-points, 791 bands, 100 eV screening cutoff) to 1.9 min (20 k-points, 791 bands, 100 eV screening cutoff) on 16 vCPUs, summing to 3.2 min.", "G₀W₀@r²SCAN quasiparticle energies with their ground state, 3 runs (22 atoms, 2 k-points): from 15 s (791 bands, 100 eV screening cutoff) to 62 s (1,585 bands, 165 eV screening cutoff) on 4 vCPUs (AMD EPYC), summing to 1.8 min.", "r²SCAN single point with band energies, 2 runs (22 atoms, 36 k-points): 21 s (bands at 2 k-points) and 24 s (bands at 11 k-points) on 4 vCPUs (AMD EPYC).", "r²SCAN+SOC single point with band energies (22 atoms, 36 k-points, with a search for the band edges over many further k-points): 64 s on 16 vCPUs (Intel Xeon).", "Together these used 79 vCPU-minutes."]}}